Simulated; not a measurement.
{"formula": "BiSeI", "space_group": "P2_1/m", "property": "band gap", "method": {"name": "HSE06, without phonons or spin–orbit coupling, but for the values that name the coupling", "program": "dft", "known_error": "In our tests on 56 compounds of Tl, Pb or Bi, HSE06 without spin–orbit coupling missed the measured gap by 0.5 eV on average, and was usually too wide."}, "notes": ["HSE06's band edges were sought on its k-mesh, at points where the ground state's bands lie at or near their edges, and where its own levels pointed to a narrower gap. So a place that symmetry doesn't fix is usually taken from those bands, and is only rough.", "The change that spin–orbit coupling makes to the gap is from HSE06 made self-consistent with it.", "The gap with the coupling is the one to compare with measurement.", "In our tests on 16 gaps under 4 eV, HSE06 with the coupling was 0.2 eV narrower than measured on average, and it can be 1 eV narrower in an ionic crystal.", "Coordinates of k are in the reciprocal axes of the conventional cell."], "structure": {"cell": {"a": 7.513, "b": 4.218, "c": 6.795, "beta": 92.44}, "sites": [["Bi", "2e", 0.2214, 0.25, 0.0178], ["Se", "2e", 0.9223, 0.25, 0.7554], ["I", "2e", 0.6031, 0.25, 0.2804]], "relaxed_in": "r²SCAN+rVV10", "starting_structure": "a calculated one from the Open Quantum Materials Database"}, "values": {"band_gap_eV": 1.89, "gap_type": "indirect", "valence_top_at": "near k = (0.44, 0.11, 0)", "conduction_bottom_at": "zone-boundary point k = (0, 0, 0.5)", "least_direct_gap_eV": 2.09, "least_direct_gap_at": "zone-boundary point k = (0, 0, 0.5)", "band_gap_with_spin_orbit_eV": 1.04, "least_direct_gap_with_spin_orbit_eV": 1.15}, "measured": ["Measured on BiSeI (Pnma): band gap 1.29 eV (powder, diffuse reflectance).", "Measured on BiSeI (SbSI type, Pnma): band gap 1.32 eV.", "Measured on BiSeI (Pnma): smallest direct gap 1.39 eV (film, room-temperature photoluminescence peak)."], "ground_state": {"method": "r²SCAN+rVV10", "program": "dft", "energy_above_hull_meV_per_atom": 8, "band_gap_eV": 1.59, "band_gap_with_spin_orbit_eV": 0.81, "magnetic_order": "none"}, "notes_on_the_results": {"notes": ["The remaining notes are on the crystal's structure and ground state.", "The crystal lies 8 meV per atom above another structure of this formula, a measured one (COD 2010577) in space group Pnma."]}, "run_times": {"this_property": ["HSE06 single point with band energies, 2 runs (6 atoms): 22 s (18 k-points, bands at 3 k-points) and 30 s (48 k-points, bands at 4 k-points) on 16 vCPUs (Intel Xeon).", "HSE06+SOC single point with band energies (6 atoms, 18 k-points, bands at 3 k-points): 81 s on 16 vCPUs (Intel Xeon).", "Together these used 35 vCPU-minutes."]}}